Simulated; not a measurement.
{"formula": "PtRhSnO6", "space_group": "P4_2nm", "property": "relaxed structure and formation energy", "method": {"name": "r²SCAN", "program": "our DFT code", "known_error": "On oxides and halides in our tests, it missed measured formation enthalpies by 0.07 eV per atom and volumes by 1% on average. Its competing phases and elements may have used any of our builds. Put on one zero, their energies agreed within 0.13 meV per atom in nine of ten, but about one magnetic run in fifty ended in another state."}, "notes": ["A learned potential took the relaxation's first steps, and DFT finished it. No distortion of lower symmetry was looked for, except any that an order of spins or orbitals brings, so the crystal may be unstable against one.", "The values with spin–orbit coupling rest on a further run, with no atom moved and the spins started along c. All the others leave it out. In our tests on six compounds, our DFT code and VASP differed by 0.01 eV per atom on average in the coupling's effect on the formation energy.", "The hull is built from a list of measured and predicted phases of these elements, in the same method. Most of those were relaxed by a learned potential and then loosely by DFT, which in a few left the potential's cell as it was.", "In our tests the cohesive energies of 22 transition metals missed by 0.4 eV per atom on average, and a compound carries its elements' errors in proportion.", "A label such as O1 counts that element's sites, in the structure's order.", "The formation energy is relative to fcc Pt, fcc Rh, grey Sn and O₂ molecules.", "Our list of phases has no other structure of this formula, so none was compared.", "Its gap is called direct or indirect in the zone of the magnetic cell, which is twice as large as the crystal's primitive cell and folds its bands.", "The magnetic orders were compared without spin–orbit coupling, which is strong on Rh, and can change which is lowest.", "r²SCAN can choose the wrong magnetic order, or give one to a crystal that really has none."], "caution": "Some of these results are doubtful; see the notes after them.", "structure": {"cell": {"a": 4.592, "c": 9.511}, "sites": [["Pt", "2a", 0, 0, 0], ["Rh", "2a", 0, 0, 0.3359], ["Sn", "2a", 0, 0, 0.6669], ["O", "4c", 0.1866, 0.1866, 0.1681], ["O", "4c", 0.1942, 0.1942, 0.4991], ["O", "4c", 0.1967, 0.1967, 0.8362]], "relaxed_in": "r²SCAN", "before_relaxation": {"source": "a calculated one from the Alexandria database", "space_group": "P4_2nm", "cell": {"a": 4.656, "c": 9.643}, "sites": [["Pt", "2a", 0, 0, 0], ["Rh", "2a", 0, 0, 0.3359], ["Sn", "2a", 0, 0, 0.6672], ["O", "4c", 0.1858, 0.1858, 0.168], ["O", "4c", 0.1943, 0.1943, 0.499], ["O", "4c", 0.1954, 0.1954, 0.8363]]}}, "values": {"formation_energy_eV_per_atom": -1.102, "energy_above_hull_meV_per_atom": 48, "cohesive_energy_eV_per_atom": 4.59, "band_gap_eV": 0.28, "gap_is_direct": false, "least_direct_gap_eV": 0.34, "density_g_per_cm3": 8.49, "volume_Å3_per_atom": 11.14, "magnetic_order": "antiferromagnetic", "kind_of_order_is_decided_in_this_method": false, "net_moment_μB_per_formula_unit": 0.0, "formation_energy_with_spin_orbit_eV_per_atom": -1.113, "band_gap_with_spin_orbit_eV": 0.23, "dimensions_of_bonding": 3, "is_polar": true, "nearest_neighbours_Å": {"Rh–O": 1.97, "Pt–O": 1.99, "Sn–O": 2.03}, "neighbours": {"Pt": "6 O (2 at 1.99 and 4 at 2.01 Å) [PtO₆ octahedron, angles 74 to 103°]", "Rh": "6 O (2 at 1.97 and 4 at 2.00 Å) [RhO₆ octahedron, angles 74 to 104°]", "Sn": "6 O (2 at 2.03, 2 at 2.04 and 2 at 2.06 Å) [SnO₆ octahedron, angles 77 to 103°]", "O1": "1 Rh at 2.00 Å, 1 Pt at 2.01 Å and 1 Sn at 2.04 Å", "O2": "1 Pt at 1.99 Å, 1 Rh at 2.00 Å and 1 Sn at 2.03 Å", "O3": "1 Rh at 1.97 Å, 1 Pt at 2.01 Å and 1 Sn at 2.06 Å"}, "shortest_distances_of_other_pairs_Å": {"Rh–Sn": 3.15, "Pt–Sn": 3.17, "Pt–Rh": 3.19}, "lowest_mixture_of_other_formulas": [{"formula": "PtO2", "space_group": "Pnnm", "share_of_atoms": 0.333, "formation_energy_eV_per_atom": -0.625, "structure_is_from": "the Materials Project"}, {"formula": "RhO2", "space_group": "P4_2/mnm", "share_of_atoms": 0.333, "formation_energy_eV_per_atom": -0.956, "structure_is_from": "the Materials Project"}, {"formula": "SnO2", "space_group": "P4_2/mnm", "share_of_atoms": 0.333, "formation_energy_eV_per_atom": -1.869, "structure_is_from": "the Materials Project"}], "energy_above_that_mixture_meV_per_atom": 48}, "notes_on_the_results": {"notes": ["Through its 6 O, Pt shares edges with 1 Rh and 1 Sn, and corners with 4 Rh and 4 Sn. Through its 6 O, Rh shares edges with 1 Pt and 1 Sn, and corners with 4 Pt and 4 Sn. Through its 6 O, Sn shares edges with 1 Pt and 1 Rh, and corners with 4 Pt and 4 Rh.", "The magnetic order is undecided, since the lowest states are too close to rank with confidence.", "The gap depends on the order: in r²SCAN and on the same k-points, another state, with a net moment of 1.0 μB per formula unit, has a gap that is 0.12 eV narrower.", "Spin–orbit coupling changes the gap by at most a third, and on average narrows the direct gaps by under a third of the least one, so the bands are taken not to be inverted by it. Its band edges weren't searched for again with spin–orbit coupling, so its gap with that may be too wide.", "Without a U, the gap in r²SCAN of a compound with moments on an open d shell can be several times too narrow."]}, "run_times": {"relaxation_and_ground_state": ["The learned potential PET-MAD, first guess at the structure, which DFT may not use (18 atoms): 20 s on 4 vCPUs (Intel Xeon).", "Our DFT code, r²SCAN single point, 9 runs: from 8 s (18 atoms, 64 k-points, light settings) to 32 s (18 atoms, 192 k-points, spin-polarised) on 4 vCPUs (AMD EPYC), summing to 3.3 min.", "Our DFT code, r²SCAN single point, 7 runs (spin-polarised): from 15 s (36 atoms, 32 k-points, light settings) to 52 s (72 atoms, 32 k-points, light settings) on 16 vCPUs (AMD EPYC), summing to 2.5 min.", "Our DFT code, r²SCAN relaxation (18 atoms, 100 k-points, spin-polarised, 5 steps): 11 s on 16 vCPUs (AMD EPYC).", "Our DFT code, r²SCAN single point with band energies, 4 runs (36 atoms, spin-polarised): from 16 s (32 k-points, bands at 12 k-points) to 45 s (100 k-points, bands at 25 k-points) on 16 vCPUs (AMD EPYC), summing to 2.1 min.", "Our DFT code, r²SCAN+SOC single point with band energies (36 atoms, 32 k-points, bands at 12 k-points): 55 s on 16 vCPUs (AMD EPYC).", "Together these used 1.8 vCPU-hours."]}}